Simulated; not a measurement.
{"formula": "MnGeN2", "space_group": "Pna2_1", "property": "electronic permittivity and Born charges", "method": {"name": "HSE06 perturbation theory, with the ions held, on the structure from r²SCAN, in its magnetic order", "program": "dft", "known_error": "In our tests of HSE06 on 15 magnetic insulators, beside four in which it gave no value or didn't finish, the electronic permittivity was typically 6% from the measured one, and no crystal's mean error was much over 10%, except in two compounds of Eu, whose values were 20 and 51% too high."}, "notes": ["The indices and the reflectance, at normal incidence, hold well below the gap and above the vibrations, and the polarisability is by Clausius and Mossotti's relation. A single permittivity is a mean over directions, and the single index and the reflectance follow from the mean electronic permittivity. The principal indices are listed lowest first, and the birefringence is their spread.", "Tensors have x along a and y in the plane of a and b, and a Born tensor is that of the atom at its site's listed position, with a row for each direction of the field. An element's sites are numbered in the structure's order.", "The structure's stability wasn't tested in HSE06.", "The remaining notes are on the crystal's structure and ground state.", "A real form can lie above another if it is made at high pressure or temperature. DFT can also misrank two forms, as r²SCAN puts rutile above anatase, and hcp Co above bcc.", "r²SCAN can choose the wrong magnetic order, or give one to a crystal that really has none."], "caution": "Some of these results are doubtful; see the notes after them.", "structure": {"cell": {"a": 5.451, "b": 6.61, "c": 5.256}, "sites": [["Mn", "4a", 0.0781, 0.125, 0], ["Ge", "4a", 0.0722, 0.625, 0.0008], ["N", "4a", 0.0625, 0.6048, 0.355], ["N", "4a", 0.1018, 0.1459, 0.3978]], "relaxed_in": "r²SCAN", "starting_structure": "a calculated one from the Materials Project"}, "values": {"electronic_permittivity": 5.56, "refractive_index": 2.36, "principal_refractive_indices": [2.341, 2.361, 2.372], "birefringence": 0.03, "reflectance_below_the_gap": 0.164, "electronic_polarisability_Å3_per_formula_unit": 6.82, "electronic_permittivity_tensor": [[5.58, 0, 0], [0, 5.48, 0], [0, 0, 5.62]], "born_charges_e": [{"site": "Mn", "mean": 1.95, "tensor": [[1.79, 0.12, -0.02], [-0.06, 1.97, 0.08], [-0.12, -0.11, 2.07]]}, {"site": "Ge", "mean": 3.28, "tensor": [[3.3, -0.23, 0.02], [0.14, 3.23, -0.2], [0.1, 0.17, 3.31]]}, {"site": "N1", "mean": -2.61, "tensor": [[-2.3, -0.08, 0.06], [-0.19, -2.61, 0.25], [0.03, 0.27, -2.92]]}, {"site": "N2", "mean": -2.62, "tensor": [[-2.8, 0.25, -0.06], [0.28, -2.59, -0.09], [-0.05, -0.06, -2.47]]}]}, "ground_state": {"method": "r²SCAN", "program": "dft", "energy_above_hull_meV_per_atom": 7, "magnetic_order": "antiferromagnetic"}, "notes_on_the_results": {"notes": ["The field's k-mesh was a little too coarse. So HSE06's response is corrected by half of the change that PBEsol+U shows from that mesh to a converged one, since HSE06's electronic permittivity changed by about that share in our tests. Uncorrected, the mean electronic permittivity is 5.48.", "The remaining notes are on the crystal's structure and ground state.", "The crystal lies 7 meV per atom above another structure of this formula, one from our own calculations in space group I-42d.", "Without a U, the gap in r²SCAN of a compound with moments on an open d shell can be several times too narrow."]}, "run_times": {"this_property": ["HSE06 single point (16 atoms, 24 k-points, spin-polarised): 39 s on 16 vCPUs (AMD EPYC).", "HSE06 DFPT permittivity and Born charges with their ground state (16 atoms, 24 k-points, spin-polarised): 30 min on 16 vCPUs (AMD EPYC).", "PBEsol+U single point (16 atoms, 54 k-points, spin-polarised): 19 s on 4 vCPUs (AMD EPYC).", "PBEsol+U single point (16 atoms, 200 k-points, spin-polarised): 19 s on 16 vCPUs (AMD EPYC).", "PBEsol+U single point with band energies, 2 runs (16 atoms, 200 k-points, spin-polarised): 20 s (bands at 10 k-points) and 27 s (bands at 87 k-points) on 16 vCPUs (AMD EPYC).", "PBEsol+U DFPT permittivity and Born charges with their ground state (16 atoms, 24 k-points, spin-polarised): 66 s on 16 vCPUs (AMD EPYC).", "PBEsol+U DFPT permittivity and Born charges with their ground state (16 atoms, 72 k-points, 576-point k-mesh for the field's response in a reduced basis, spin-polarised): 5.2 min on 32 vCPUs (AMD EPYC).", "Together these used 11 vCPU-hours."]}}